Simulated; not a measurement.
{"formula": "W2FeIr9", "space_group": "P4/mmm", "property": "magnetocrystalline anisotropy and orbital moments", "method": {"name": "r²SCAN with spin–orbit coupling, in the projected form, by second variation, summed by tetrahedra", "program": "dft", "known_error": "On 20 ferromagnetic metals in our tests, given their measured structures and orders, it had the measured easy direction for 16 and the anisotropy constant within a factor of two for 10, but another order can reverse its sign. r²SCAN has no unique form for spins that can tilt. On 60 random magnets with small cells, in the DFT code but with smearing, older PAW data and coarser k-meshes, the spin–orbit part in its multicollinear form, which we trust less, differed from the projected form's by a median of 21%, and had the other sign for 6. In the projected form, second variation came within 10% of self-consistent runs for 56 of the 58 of those that had both."}, "notes": ["In the calculated order, spins are opposed in half of the Fe–Fe pairs at 3.85 Å and in all at 5.45 Å. The real crystal's pattern can be another.", "With so heavy an element, second variation can be a third off a self-consistent result.", "The anisotropy is for 0 K, and includes the dipolar energy. We haven't tested the orbital moments against measurements.", "An element's sites are numbered as they come in the structure.", "The remaining notes are on the crystal's structure and ground state.", "r²SCAN can give a metal moments that are too large, or that the real one lacks, and can choose the wrong order."], "values": {"anisotropy_constant_MJ_per_m3": 1.57, "anisotropy_energy_meV_per_magnetic_atom": 1.7, "easy_axis": "a", "hard_axis": "b", "direction_is_clear_of_the_k_point_error": true, "orbital_moments_μB": {"spins along a": {"W": 0.002, "Fe": 0.078, "Ir2": 0.01, "Ir4": -0.006}, "spins along c": {"W": -0.007, "Fe": 0.095, "Ir2": 0.01, "Ir4": -0.002}}}, "structure": {"cell": {"a": 3.854, "c": 11.562}, "sites": [["W", "2g", 0, 0, 0.3265], ["Fe", "1a", 0, 0, 0], ["Ir", "1c", 0.5, 0.5, 0], ["Ir", "2e", 0, 0.5, 0.5], ["Ir", "2h", 0.5, 0.5, 0.3343], ["Ir", "4i", 0, 0.5, 0.1692]], "relaxed_in": "r²SCAN", "starting_structure": "a calculated one from the Alexandria database"}, "ground_state": {"method": "r²SCAN", "program": "dft", "energy_above_hull_meV_per_atom": 0, "magnetic_order": "antiferromagnetic"}, "notes_on_the_results": {"notes": ["Spin–orbit coupling is added to the collinear state by second variation. In r²SCAN the spin moments within atomic spheres are Fe ±3.48; Ir2 ±0.04 and 0.00; Ir4 ±0.04 and 0.00 μB.", "The easiest direction is a. Spins along c cost 1.69 meV per magnetic atom more, and along b, the hardest, 2.60. The barrier between the first two is K = 1.57 MJ/m³, to within about 0.05 from the k-points and how they are summed. The order has less symmetry than the crystal, and this is for the domain whose spins are reversed by the shortest step along b and kept by that along a.", "In meV per magnetic atom, the energy along c less that along a is made of +1.73 from spin–orbit coupling in second variation with smearing, −0.06 from removing the smearing and +0.02 from the dipolar fields between the atoms (without a sample's shape). Half the change in each element's spin–orbit energy is W −0.14, Fe −0.29, Ir +1.78. That splits what two elements cause together equally between them, and would add up to the first part if second order were exact.", "Orbital moments are means over a site's atoms, projected on orthogonalised (Löwdin) atomic orbitals, in second variation, and positive where parallel to the atom's spin.", "The dipolar part is summed over the spin density of the run without spin–orbit coupling. It leaves out each atom's field on itself, taking an atom to be all the points that lie nearest to it.", "In its projected form, r²SCAN sees the spin density only along the direction that is being tested, so a tilt of the spins away from that direction has no exchange field.", "The finest k-mesh has 1,440 points. The directions' energies are summed on it by tetrahedra, which have no smearing but converge more slowly with the k-mesh. The density, the spin and orbital moments and the elements' shares have a Gaussian smearing of 0.1 eV. The PAW data and the cutoff, of 627 eV, are the defaults of the DFT code."]}, "run_times": {"this_property": ["r²SCAN single point (24 atoms, 180 k-points, spin-polarised): 84 s on 16 vCPUs (Intel Xeon).", "NumPy and SciPy, dipolar sum over the spin density: 17 s on 16 vCPUs (Intel Xeon).", "r²SCAN single point with force-theorem magnetic anisotropy, continued from the converged state (24 atoms, 180 k-points, 1,440-point k-mesh for the non-self-consistent bands, spin-polarised): 21 min on 16 vCPUs (Intel Xeon).", "Together these used 6.1 vCPU-hours."]}}